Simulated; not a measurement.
{"material": "HfSi₂ on AlGaAs₂(110)", "family": "semiconductors under one contact", "design": {"semiconductor": "AlGaAs2", "face": "(110)", "contact": "HfSi2"}, "name": "HfSi₂ on AlGaAs₂(110)", "semiconductor": "AlGaAs2", "semiconductor_face": "(110)", "contact": "HfSi2", "contact_structure": "C49", "contact_space_group": "Cmcm", "spin": "none, so any magnetic order is left out", "terminating_element": null, "segregated_element": null, "method": "Periodic cells of alternating semiconductor and contact, each with two interfaces and its own orientation of the contact, which takes the strain. The learned potential PET-MAD chose each cell's endings and arrangement. Our DFT code then relaxed all but the semiconductor's middle in r²SCAN (PAW, 480 eV). A barrier joins r²SCAN's Fermi level to the bulk's HSE06 band edges through the electrostatic potential in that middle, with spin–orbit coupling in the valence edge. It and the interface energy are means of the cell's two interfaces. The interface energy is against the bulk semiconductor and the strained contact, whose strain energy is the learned potential's, at the chemical potentials given, which are in the middle of any range that is left free, and against the pure element for any added atoms. That with no reservoir has each cell at the potentials that favour it least, of those that the two crystals allow with the difference between the two mixed elements held as given. A relaxation has settled once its forces are under 0.12 eV/Å and the next step promises under 0.03 eV, or once they are under 0.35 eV/Å and two steps have gained under 0.03 eV.", "check_against_measurements": {"summary": "The calculated electron barriers were compared with 84 published values, for cleanly laid metals and a few silicides on 16 semiconductors, and their difference between two semiconductors under one contact was 0.42 eV off (root mean square), or 0.38 eV without two partly finished cases. Diamond, SiC, GaN and ZnO were then set aside, as their barriers had been 0.6 to 1.2 eV off in separate checks of changing the contact, and on the other eleven it was 0.30 eV off, against 0.58 eV for predicting none, with barriers that were 0.16 eV too low on average, and nearly 0.4 eV on ZnS, ZnTe and CdTe. The difference between two contacts on one III–V crystal was worse than predicting none, and so was that between two nitrides or other such compounds on Si or Ge. On Ge, counting a later comparison, six of the seven contacts that were calculated under 0.35 eV measure 0.49 to 0.60. The ordered alloys, InAs, GaSb, AlSb, AlP, BP, BAs, BeTe, CdSe, the polar faces of CdS, compound contacts on any of these but Si and Ge, hole barriers, interface energies and the effect of changing the face are unchecked.", "properties": {"electron barrier": {"bar": "missed, with an error in a change of 0.42 eV, against a bar of 0.40 and 1.50 for predicting no change, once two partly finished cases are counted", "least_change_taken_as_resolved": "0.45 eV"}}, "failed": {"a barrier's change between two contacts on one III–V crystal": "an error in a change of 0.22 eV, against a bar of 0.40 and 0.17 for predicting no change", "a barrier's change between two nitrides or other such compounds on Si or Ge": "an error in a change of 0.36 eV, against a bar of 0.40 and 0.26 for predicting no change"}}, "notes": ["with one cell, the barrier is that of the arrangement found, and another search could give a different one", "arsenic's chemical potential is against its layers as r²SCAN relaxed them, which lie much further apart than in grey arsenic", "every interface is clean and at 0 K; the search lets the outer 3 to 4 Å of each crystal mix, which for a reactive metal can take up most or all of the contact, as that may be only 11 Å thick", "the search is short and can miss the lowest arrangement, and the barriers have no image lowering or band bending", "the k-mesh is shifted to leave out the zone's centre, so states at a band's very edge aren't sampled; a negative barrier means that the Fermi level lies in the band, and its size is rough", "VASP supplied the band edges' small steps from the k-mesh to the true extrema, and the spin–orbit shift", "the two mixed elements' chemical potentials differ as the energies of formation of AlAs and GaAs do, or as nearly as the contact allows", "AlGaAs₂ is an ordered crystal, which stands for the alloy with equal parts", "a parent compound's calculated gap is 0.2 to 0.4 eV too narrow, so this crystal's is probably narrower than the real alloy's"], "electron_barrier_eV": 0.62, "hole_barrier_eV": 1.12, "hse06_band_gap_eV": 1.74, "interface_energy_J_per_m2": 0.92, "interface_energy_with_no_reservoir_J_per_m2": 1.41, "values_are": "means over the cells", "cells_without_a_result": 0, "barrier_standard_error_eV": 0.16, "barrier_standard_error_is": "from the difference between a cell's two interfaces", "chemical_potentials_against_the_elements_eV": {"Al": -0.79, "Ga": -0.45, "As": -0.45, "Hf": -0.84, "Si": -0.42}, "cells": [{"contact_face": "(021)", "contact_strains_percent": [3.4, -1.5], "area_angstrom2": 91.0, "formula": "Al28As58Ga28Hf26Si41", "electron_barrier_eV": 0.62, "hole_barrier_eV": 1.12, "interface_energy_J_per_m2": 0.92, "rough_electron_barriers_at_the_semiconductors_upper_and_lower_faces_from_the_field_in_its_middle_eV": [0.78, 0.46], "k_mesh": [4, 4, 1], "largest_force_eV_per_angstrom": 0.07, "relaxation_settled": true, "thickest_mixed_layer_angstrom": 0.4, "contact_atoms": 67, "contact_atoms_over_3.6_angstrom_from_the_semiconductors": 40, "structure_from_the_learned_potential": {"lattice_angstrom": [[8.029, 5.667, 0.0], [-8.029, 5.667, 0.0], [1.911, -1.473, 40.876]], "species": ["Si", "Si", "Si", "Si", "Si", "Si", "Si", "Si", "Si", "Si", "Si", "Si", "Hf", "Hf", "Hf", "Hf", "Hf", "Hf", "Si", "Si", "Si", "Ga", "Hf", "Hf", "Ga", "Ga", "As", "As", "As", "Ga", "As", "As", "As", "As", "Al", "Al", "Al", "Al", "As", "As", "As", "As", "Ga", "As", "Ga", "Ga", "Ga", "Al", "Al", "Al", "Al", "As", "As", "As", "As", "Ga", "As", "Ga", "As", "Ga", "As", "Ga", "As", "Al", "Al", "Al", "Al", "As", "As", "As", "As", "Ga", "As", "Ga", "As", "Ga", "As", "Ga", "As", "Al", "Al", "Al", "Al", "As", "As", "As", "As", "Ga", "As", "Ga", "As", "Ga", "As", "Ga", "As", "Al", "Al", "Al", "Al", "As", "As", "As", "As", "Ga", "As", "Ga", "As", "Ga", "As", "Ga", "As", "As", "As", "As", "As", "Al", "Al", "Al", "Al", "Ga", "As", "Ga", "Ga", "Ga", "As", "As", "As", "Al", "Al", "As", "Al", "As", "As", "As", "Al", "As", "As", "Si", "Si", "Hf", "Hf", "Hf", "Hf", "Hf", "Hf", "Si", "Si", "Si", "Si", "Si", "Si", "Si", "Si", "Si", "Si", "Si", "Si", "Hf", "Hf", "Hf", "Hf", "Hf", "Hf", "Si", "Si", "Si", "Si", "Si", "Si", "Si", "Si", "Si", "Si", "Si", "Si", "Hf", "Hf", "Hf", "Hf", "Hf", "Hf"], "cartesian_positions_angstrom": [[-0.684, 8.582, -18.994], [-0.685, 1.02, -18.954], [-0.718, 4.825, -18.9], [2.689, 8.559, -18.621], [2.621, 4.802, -18.601], [-5.404, 6.724, -18.584], [4.756, 4.799, -17.585], [-3.337, 6.775, -17.459], [0.108, 10.448, -17.489], [-3.271, 2.906, -17.365], [0.019, 2.942, -17.322], [0.129, 6.761, -17.314], [-5.208, 4.786, -16.789], [2.854, 6.635, -16.732], [2.77, 2.956, -16.66], [-1.695, 8.643, -16.426], [6.301, 6.582, -16.395], [-1.793, 4.959, -16.334], [0.97, 4.841, -15.976], [-7.041, 6.468, -15.849], [1.056, 8.599, -15.754], [4.484, 4.572, -14.929], [4.166, 8.582, -14.664], [-0.088, 2.896, -14.531], [-0.366, 10.4, -14.506], [-3.98, 5.707, -14.298], [-5.628, 7.572, -14.153], [-1.987, 7.177, -14.133], [1.954, 7.078, -14.073], [-0.111, 5.69, -13.83], [5.971, 6.943, -13.693], [4.076, 4.354, -12.24], [-4.05, 4.313, -12.123], [-0.026, 9.894, -12.106], [1.981, 8.529, -12.031], [-2.045, 8.494, -12.02], [2.15, 2.938, -11.933], [-2.056, 2.889, -11.901], [0.024, 4.2, -11.913], [2.049, 7.079, -10.062], [-6.027, 7.073, -10.052], [-2.019, 7.08, -10.032], [4.047, 5.629, -10.116], [6.014, 7.083, -9.984], [-0.019, 11.332, -10.093], [-4.022, 5.679, -10.007], [0.012, 5.73, -9.932], [2.0, 8.489, -8.031], [2.025, 2.822, -8.023], [-2.013, 8.508, -8.016], [-2.008, 2.836, -7.998], [4.014, 4.247, -8.067], [0.001, 9.912, -8.068], [-4.022, 4.226, -8.039], [0.011, 4.226, -8.015], [-4.015, 5.667, -6.022], [2.007, 7.089, -6.022], [8.029, 5.667, -6.022], [-2.007, 7.089, -6.022], [0.0, 5.667, -6.022], [-2.007, 1.422, -6.022], [4.015, 5.667, -6.022], [2.007, 1.422, -6.022], [2.007, 8.5, -4.015], [-2.007, 8.5, -4.015], [-2.007, 2.833, -4.015], [2.007, 2.833, -4.015], [-4.015, 4.245, -4.015], [0.0, 9.911, -4.015], [0.0, 4.245, -4.015], [4.015, 4.245, -4.015], [-4.015, 5.667, -2.007], [2.007, 7.089, -2.007], [8.029, 5.667, -2.007], [-2.007, 7.089, -2.007], [0.0, 5.667, -2.007], [-2.007, 1.422, -2.007], [4.015, 5.667, -2.007], [2.007, 1.422, -2.007], [2.007, 8.5, 0.0], [-2.007, 8.5, 0.0], [-2.007, 2.833, 0.0], [2.007, 2.833, 0.0], [-4.015, 4.245, 0.0], [0.0, 9.911, 0.0], [0.0, 4.245, 0.0], [4.015, 4.245, 0.0], [-4.015, 5.667, 2.007], [2.007, 7.089, 2.007], [8.029, 5.667, 2.007], [-2.007, 7.089, 2.007], [0.0, 5.667, 2.007], [-2.007, 1.422, 2.007], [4.015, 5.667, 2.007], [2.007, 1.422, 2.007], [2.007, 8.5, 4.015], [-2.007, 8.5, 4.015], [-2.007, 2.833, 4.015], [2.007, 2.833, 4.015], [-4.015, 4.245, 4.015], [0.0, 9.911, 4.015], [0.0, 4.245, 4.015], [4.015, 4.245, 4.015], [-4.015, 5.667, 6.022], [2.007, 7.089, 6.022], [8.029, 5.667, 6.022], [-2.007, 7.089, 6.022], [0.0, 5.667, 6.022], [-2.007, 1.422, 6.022], [4.015, 5.667, 6.022], [2.007, 1.422, 6.022], [0.002, 9.873, 8.007], [-4.016, 4.267, 8.055], [4.001, 4.243, 8.057], [0.005, 4.252, 8.059], [-2.011, 2.868, 7.981], [2.01, 8.497, 8.005], [2.015, 2.828, 8.039], [-2.02, 8.471, 8.065], [0.054, 11.415, 9.893], [6.0, 7.004, 9.868], [-4.034, 5.731, 10.047], [3.939, 5.694, 10.059], [-0.022, 5.564, 10.152], [1.916, 7.127, 10.045], [-5.996, 7.156, 10.101], [-1.976, 7.102, 10.157], [1.838, 8.802, 11.855], [-1.964, 8.863, 11.897], [-3.898, 4.058, 11.948], [-1.933, 2.541, 11.916], [3.859, 4.375, 12.153], [-0.021, 10.407, 12.171], [-0.001, 4.019, 12.176], [2.042, 2.575, 12.369], [1.612, 6.987, 13.52], [-2.951, 5.397, 13.846], [5.269, 7.118, 13.998], [-2.847, 8.883, 14.184], [-0.074, 1.415, 14.466], [-0.177, 8.979, 14.584], [-0.238, 5.262, 14.594], [3.355, 5.262, 14.791], [3.357, 8.971, 14.824], [-4.72, 7.106, 14.922], [6.044, 5.242, 15.441], [-1.989, 3.257, 15.471], [1.418, 3.395, 15.53], [-6.587, 5.184, 15.562], [-1.953, 7.137, 15.643], [1.258, 7.133, 15.9], [3.514, 7.114, 16.725], [3.455, 3.368, 16.748], [-4.553, 5.206, 16.763], [-1.167, 1.458, 17.068], [-1.21, 9.02, 17.146], [-1.222, 5.211, 17.156], [1.464, 5.187, 17.754], [1.477, 1.457, 17.736], [1.473, 9.049, 17.763], [4.966, 5.237, 18.024], [-3.091, 7.123, 18.089], [-3.072, 3.327, 18.03], [-0.373, 10.918, 18.713], [-0.372, 7.116, 18.715], [-0.386, 3.316, 18.712], [-5.12, 5.251, 19.066], [2.913, 7.102, 19.036], [2.911, 3.332, 19.068], [-2.902, 5.222, 19.982], [5.15, 7.113, 19.955], [-2.896, 9.026, 19.972], [0.387, 5.224, 20.327], [0.398, 1.473, 20.338], [0.396, 9.011, 20.322], [3.083, 5.224, 20.981], [-4.957, 7.124, 21.02], [3.116, 8.997, 20.935], [6.589, 5.237, 21.278], [-1.462, 7.116, 21.273], [-1.456, 3.345, 21.298]]}, "structure_relaxed_in_r2scan": {"lattice_angstrom": [[8.029, 5.667, 0.0], [-8.029, 5.667, 0.0], [1.88, -1.462, 40.889]], "species": ["Si", "Si", "Si", "Si", "Si", "Si", "Si", "Si", "Si", "Si", "Si", "Si", "Hf", "Hf", "Hf", "Hf", "Hf", "Hf", "Si", "Si", "Si", "Ga", "Hf", "Hf", "Ga", "Ga", "As", "As", "As", "Ga", "As", "As", "As", "As", "Al", "Al", "Al", "Al", "As", "As", "As", "As", "Ga", "As", "Ga", "Ga", "Ga", "Al", "Al", "Al", "Al", "As", "As", "As", "As", "Ga", "As", "Ga", "As", "Ga", "As", "Ga", "As", "Al", "Al", "Al", "Al", "As", "As", "As", "As", "Ga", "As", "Ga", "As", "Ga", "As", "Ga", "As", "Al", "Al", "Al", "Al", "As", "As", "As", "As", "Ga", "As", "Ga", "As", "Ga", "As", "Ga", "As", "Al", "Al", "Al", "Al", "As", "As", "As", "As", "Ga", "As", "Ga", "As", "Ga", "As", "Ga", "As", "As", "As", "As", "As", "Al", "Al", "Al", "Al", "Ga", "As", "Ga", "Ga", "Ga", "As", "As", "As", "Al", "Al", "As", "Al", "As", "As", "As", "Al", "As", "As", "Si", "Si", "Hf", "Hf", "Hf", "Hf", "Hf", "Hf", "Si", "Si", "Si", "Si", "Si", "Si", "Si", "Si", "Si", "Si", "Si", "Si", "Hf", "Hf", "Hf", "Hf", "Hf", "Hf", "Si", "Si", "Si", "Si", "Si", "Si", "Si", "Si", "Si", "Si", "Si", "Si", "Hf", "Hf", "Hf", "Hf", "Hf", "Hf"], "cartesian_positions_angstrom": [[-0.676, 8.578, -18.986], [-0.677, 1.007, -18.941], [-0.696, 4.817, -18.912], [2.67, 8.566, -18.616], [2.611, 4.797, -18.576], [-5.398, 6.715, -18.591], [4.754, 4.788, -17.604], [-3.331, 6.762, -17.465], [0.124, 10.435, -17.491], [-3.28, 2.89, -17.376], [0.037, 2.91, -17.33], [0.137, 6.774, -17.29], [-5.199, 4.793, -16.792], [2.857, 6.66, -16.728], [2.762, 2.929, -16.659], [-1.69, 8.645, -16.433], [6.308, 6.55, -16.383], [-1.776, 4.916, -16.343], [0.997, 4.855, -15.974], [-7.056, 6.458, -15.856], [1.074, 8.657, -15.731], [4.344, 4.688, -14.987], [4.242, 8.571, -14.692], [-0.127, 2.924, -14.557], [-0.458, 10.38, -14.486], [-3.929, 5.673, -14.29], [-5.641, 7.514, -14.152], [-1.978, 7.18, -14.136], [1.957, 7.096, -14.061], [-0.112, 5.674, -13.845], [6.014, 6.916, -13.645], [4.067, 4.354, -12.24], [-4.038, 4.322, -12.083], [-0.033, 9.89, -12.082], [1.996, 8.544, -12.043], [-2.057, 8.494, -12.028], [2.126, 2.935, -11.955], [-2.049, 2.904, -11.915], [0.023, 4.218, -11.893], [2.047, 7.092, -10.059], [-6.035, 7.081, -10.047], [-2.027, 7.087, -10.027], [4.041, 5.633, -10.129], [6.006, 7.098, -9.98], [-0.03, 11.347, -10.097], [-4.029, 5.686, -10.002], [0.012, 5.745, -9.938], [1.999, 8.496, -8.038], [2.024, 2.829, -8.032], [-2.013, 8.515, -8.024], [-2.009, 2.842, -8.004], [4.013, 4.262, -8.059], [-0.0, 9.928, -8.061], [-4.023, 4.239, -8.025], [0.011, 4.24, -8.01], [-4.015, 5.667, -6.022], [2.007, 7.089, -6.022], [8.029, 5.667, -6.022], [-2.007, 7.089, -6.022], [0.0, 5.667, -6.022], [-2.007, 1.422, -6.022], [4.015, 5.667, -6.022], [2.007, 1.422, -6.022], [2.007, 8.5, -4.015], [-2.007, 8.5, -4.015], [-2.007, 2.833, -4.015], [2.007, 2.833, -4.015], [-4.015, 4.245, -4.015], [0.0, 9.911, -4.015], [0.0, 4.245, -4.015], [4.015, 4.245, -4.015], [-4.015, 5.667, -2.007], [2.007, 7.089, -2.007], [8.029, 5.667, -2.007], [-2.007, 7.089, -2.007], [0.0, 5.667, -2.007], [-2.007, 1.422, -2.007], [4.015, 5.667, -2.007], [2.007, 1.422, -2.007], [2.007, 8.5, 0.0], [-2.007, 8.5, 0.0], [-2.007, 2.833, 0.0], [2.007, 2.833, 0.0], [-4.015, 4.245, 0.0], [0.0, 9.911, 0.0], [0.0, 4.245, 0.0], [4.015, 4.245, 0.0], [-4.015, 5.667, 2.007], [2.007, 7.089, 2.007], [8.029, 5.667, 2.007], [-2.007, 7.089, 2.007], [0.0, 5.667, 2.007], [-2.007, 1.422, 2.007], [4.015, 5.667, 2.007], [2.007, 1.422, 2.007], [2.007, 8.5, 4.015], [-2.007, 8.5, 4.015], [-2.007, 2.833, 4.015], [2.007, 2.833, 4.015], [-4.015, 4.245, 4.015], [0.0, 9.911, 4.015], [0.0, 4.245, 4.015], [4.015, 4.245, 4.015], [-4.015, 5.667, 6.022], [2.007, 7.089, 6.022], [8.029, 5.667, 6.022], [-2.007, 7.089, 6.022], [0.0, 5.667, 6.022], [-2.007, 1.422, 6.022], [4.015, 5.667, 6.022], [2.007, 1.422, 6.022], [-0.004, 9.881, 7.995], [-4.012, 4.27, 8.047], [4.005, 4.252, 8.04], [0.002, 4.255, 8.051], [-2.01, 2.862, 7.998], [2.005, 8.509, 8.005], [2.017, 2.836, 8.04], [-2.019, 8.469, 8.077], [0.061, 11.402, 9.901], [6.01, 6.997, 9.873], [-4.03, 5.72, 10.061], [3.932, 5.705, 10.053], [-0.012, 5.555, 10.165], [1.911, 7.129, 10.016], [-5.994, 7.143, 10.069], [-1.973, 7.098, 10.159], [1.844, 8.787, 11.846], [-1.961, 8.853, 11.914], [-3.92, 4.04, 11.928], [-1.949, 2.567, 11.921], [3.861, 4.368, 12.105], [-0.004, 10.372, 12.151], [0.036, 3.987, 12.177], [2.095, 2.537, 12.357], [1.634, 6.984, 13.516], [-2.919, 5.436, 13.857], [5.292, 7.117, 14.002], [-2.844, 8.871, 14.188], [-0.065, 1.457, 14.493], [-0.163, 8.949, 14.607], [-0.232, 5.285, 14.6], [3.382, 5.267, 14.778], [3.366, 8.972, 14.824], [-4.722, 7.136, 14.938], [6.064, 5.233, 15.411], [-1.998, 3.285, 15.473], [1.422, 3.427, 15.57], [-6.577, 5.178, 15.548], [-1.982, 7.13, 15.644], [1.271, 7.126, 15.913], [3.543, 7.113, 16.715], [3.468, 3.379, 16.748], [-4.556, 5.215, 16.753], [-1.182, 1.46, 17.074], [-1.216, 9.032, 17.139], [-1.242, 5.207, 17.139], [1.451, 5.205, 17.766], [1.467, 1.468, 17.726], [1.464, 9.042, 17.762], [4.962, 5.239, 18.018], [-3.099, 7.129, 18.097], [-3.085, 3.343, 18.04], [-0.381, 10.913, 18.717], [-0.393, 7.121, 18.728], [-0.394, 3.327, 18.722], [-5.129, 5.253, 19.067], [2.908, 7.108, 19.045], [2.905, 3.348, 19.067], [-2.909, 5.229, 19.981], [5.148, 7.11, 19.969], [-2.91, 9.025, 19.982], [0.369, 5.231, 20.33], [0.382, 1.473, 20.341], [0.375, 9.009, 20.313], [3.068, 5.223, 20.993], [-4.97, 7.13, 21.021], [3.086, 9.014, 20.934], [6.568, 5.235, 21.289], [-1.48, 7.127, 21.278], [-1.476, 3.347, 21.31]]}}], "notes_on_the_results": {"notes": ["the search could add or remove atoms at the chemical potentials given, as if from a reservoir, and the interface energy includes what that gained; had the two crystals been their only source, with pure elements left over or the alloy's proportions shifted, the same cells would give 1.41 J/m², or less if those elements reacted in turn"]}, "run_times": ["structure search with the learned potential PET-MAD, 2 runs (181 to 196 atoms): 663 to 772 s each on 16 vCPUs (Intel Xeon).", "r²SCAN relaxation in our DFT code (181 atoms): 303 s on 16 vCPUs (AMD EPYC).", "r²SCAN single point in our DFT code (181 atoms): 783 s on 60 vCPUs (Intel Xeon)."]}